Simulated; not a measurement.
{"formula": "WO2F2", "space_group": "Pmc2_1", "property": "dielectric response", "method": {"name": "r²SCAN perturbation theory for the field, and r²SCAN+rVV10 finite displacements for the vibrations, at 0 K", "program": "dft", "known_error": "In our tests against measurements, in r²SCAN, electronic permittivities under 5, in transition metals' compounds, were typically 10% off (4 crystals), and static ones under 20 were 4% off (85, mostly measured at room temperature)."}, "notes": ["The indices and the reflectance, at normal incidence, hold well below the gap and above the vibrations, and the polarisability is by Clausius and Mossotti's relation. A single permittivity is a mean over directions, and the single index and the reflectance follow from the mean electronic permittivity. The principal indices are listed lowest first, and the birefringence is their spread.", "Tensors have x along a and y in the plane of a and b, and a Born tensor is that of the atom at its site's listed position, with a row for each direction of the field. An element's sites are numbered in the structure's order.", "The listed frequencies are harmonic, at Γ and transverse, with each degenerate set given once, and a negative one is imaginary. Stability away from Γ wasn't calculated.", "The static permittivity is for a cell that keeps its shape, so it leaves out any part from a piezoelectric strain.", "The values leave out spin–orbit coupling.", "The remaining notes are on the crystal's structure and ground state.", "The gap in r²SCAN+rVV10 is typically 20 to 30% too narrow, by our tests."], "caution": "Some of these results are doubtful; see the notes after them.", "structure": {"cell": {"a": 6.459, "b": 3.878, "c": 7.67}, "sites": [["W", "2a", 0, 0.0539, 0], ["O", "2a", 0, 0.0052, 0.2284], ["O", "2a", 0, 0.496, 0.481], ["F", "4c", 0.2798, 0.0186, 0.4654]], "relaxed_in": "r²SCAN+rVV10", "starting_structure": "a calculated one from the Materials Project"}, "values": {"static_permittivity": 5.6, "electronic_permittivity": 2.64, "ionic_permittivity": 2.96, "refractive_index": 1.62, "principal_refractive_indices": [1.383, 1.719, 1.744], "birefringence": 0.36, "reflectance_below_the_gap": 0.057, "electronic_polarisability_Å3_per_formula_unit": 8.09, "static_permittivity_tensor": [[2.32, 0, 0], [0, 6.52, 0], [0, 0, 7.94]], "electronic_permittivity_tensor": [[1.91, 0, 0], [0, 2.96, 0], [0, 0, 3.04]], "born_charges_e": [{"site": "W", "mean": 6.33, "tensor": [[3.64, 0, 0], [0, 7.46, -0.17], [0, -0.7, 7.89]]}, {"site": "O1", "mean": -2.32, "tensor": [[-0.44, 0, 0], [0, -1.0, 0.42], [0, 0.62, -5.53]]}, {"site": "O2", "mean": -2.21, "tensor": [[-0.43, 0, 0], [0, -5.18, -0.18], [0, -0.58, -1.01]]}, {"site": "F", "mean": -0.9, "tensor": [[-1.39, -0.17, 0.16], [-0.21, -0.64, 0.08], [0.21, 0.05, -0.68]]}], "infrared_active_frequencies_cm-1": [70, 176, 186, 198, 210, 214, 217, 230, 280, 282, 307, 339, 365, 381, 678, 685, 698, 745, 806, 831, 1044], "permittivity_that_each_adds": [0.02, 0.08, 0.26, 0.13, 0.0, 0.1, 0.0, 0.05, 0.54, 0.0, 0.42, 0.12, 0.03, 0.03, 0.1, 0.02, 0.02, 0.46, 0.46, 0.11, 0.0], "other_optical_frequencies_cm-1": [-16, 73, 212, 332, 392, 669], "highest_polar_longitudinal_frequency_cm-1": 1044}, "ground_state": {"method": "r²SCAN+rVV10", "program": "dft", "energy_above_hull_meV_per_atom": 60, "magnetic_order": "none"}, "notes_on_the_results": {"notes": ["Light that passes straight through the layers has indices of 1.719 and 1.744, which differ by 0.024.", "For a field straight across the layers the static permittivity is 2.32. Of the 2.96 that the ions add to the mean permittivity, 0.54 comes from the vibration at 280 cm⁻¹ (kinetic energy 84% O and 10% W), 0.46 from that at 745 cm⁻¹ (94% O) and 0.46 from that at 806 cm⁻¹ (94% O).", "The lowest optical vibration's kinetic energy is 67% F and 29% O, and the highest one's 96% O.", "The lowest frequency is too near zero to tell whether the crystal would distort, since for such a vibration a real one under 30 cm⁻¹ can't be told from an imaginary one.", "By site, the lowest vibration's kinetic energy is 67% F and 29% O1.", "The remaining notes are on the crystal's structure and ground state.", "The crystal lies 60 meV per atom above another structure of this formula, one from the Materials Project in space group Cmcm."]}, "run_times": {"this_property": ["r²SCAN+rVV10 finite-difference Γ-point phonons with their ground state (10 atoms, 54 k-points): 24 s on 16 vCPUs (AMD EPYC).", "r²SCAN DFPT permittivity and Born charges with their ground state (10 atoms, 54 k-points, further k-points of its own for the field's response): 4 s on one H100 GPU.", "Together these used 6.4 vCPU-minutes and 4 s of an H100."]}}